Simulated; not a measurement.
{"film": "RhSi", "face": "MnP-type RhSi(011)", "precursor": "Rh(acac)3", "co_reactants": ["SiH4"], "abbreviations": {"Hacac": "acetylacetone (enol), C5H8O2", "acac": "acetylacetonate, C5H7O2"}, "about": "A calculated cycle of thermal atomic layer deposition (ALD), in growth on one face of the film itself, so it says nothing of nucleation on another material. Its values are calculated, and use a measurement only where they say so. The precursor and the process may never have been tried, and volatility wasn't calculated. * marks an adsorbed species, (g) a gas and (s) a solid. Formulas show which atoms are joined, and no multiple bonds.", "caveat": "In rev-vdW-DF2's tests of this slab with Cl, CO and an adatom, a finer k-mesh than the energies' moved an energy of adsorption by up to 0.02 eV (1.2%), and more held layers by 0.05 eV (3.8%), where the percentages are of those energies' mean size. The film is taken to be this form of the crystal, though it may grow in another, or be amorphous.", "series": ["Thermal ALD on MnP-type RhSi(011) with SiH4, in which the metal's precursor changes", "Thermal ALD on MnP-type RhSi(011) from Rh(acac)3, in which the co-reactant changes", "Thermal ALD from Rh(acac)3 and SiH4, in which the film or its face changes"], "conditions": "Rh(acac)3 at 10 Pa for 2 s, then SiH4 at 100 Pa for 10 s, each followed by 5 s in vacuum.", "method": {"slab": "The slab was cut from the crystal at rev-vdW-DF2's lattice (a = 5.570, b = 3.107, c = 6.393 Å), and is 7.0 Å thick, with its lowest 50% of atoms held and Si outermost. In rev-vdW-DF2 it had the lowest surface energy of 38 endings of 9 low-index faces that aren't polar, each in its smallest cell, at chemical potentials midway between those of the film's equilibria with its two neighbouring solids.", "dft": "Plane-wave PAW DFT in our DFT code. Each adsorbed fragment and each step was calculated alone on a slab about 11 to 14 Å wide. Learned potentials proposed poses and paths, and rev-vdW-DF2 gave the structures and the adsorbates' harmonic vibrations. r²SCAN+rVV10, optB88-vdW and RPBE are single points on those. optB88-vdW is close kin to rev-vdW-DF2, so their agreement shows little. RPBE has no dispersion, and can leave a molecule unbound on those structures, which acts as a false barrier to its landing, so its kinetics means little for bulky precursors.", "network": "The steps were listed by rule: the loss of each ligand, the scissions of small fragments, chosen transfers of H and of ligands, and the ways to volatile products. A step outside that list may be faster. A metal complex or silane that any of our cycles doses is taken only in the pose in which it lands, even where a step makes it on the face. Some have a form that is lower by 0.2 to about 2 eV, so such a step can be far too slow. A larger ligand breaks down only by the one or two routes that a rough search with the learned potential PET-MAD found easiest, and takes H in one order. That choice matters: for one Ru precursor, adding other cycles' carbon fragments cut the growth 7 to 600 times, and the precursor's own deposition thousands of times.", "rates": "Harmonic transition-state theory, on the adsorbates' own modes less a saddle's lowest, with those under 50 cm⁻¹ raised to that, and ideal gases with their full entropy. There's no tunnelling, and equivalent paths count once. Diffusion and a molecule's landing in its adsorbed state are assumed to have no barrier. An atom joins or leaves a solid, with no barrier, as a bare adatom. On a flat face a lone one usually lies well above the solid, so the last ligand may leave more easily at a real step or island. A metal atom can also do so with one of the face's O, as at a kink, and in a further run with one halogen. Either can give etching, which may or may not be real. Where DFT's layers of a compound film's own elements, or of Al or Zn, gather into islands, atoms also pass straight between those and the solids, which can speed etching as well as growth, though a step's values are a lone adatom's. Other atoms first have to leave theirs.", "simulation": "Our own mean-field rate equations, with 15 sites a nm² and nothing fitted to measurements, ran from the clean face for up to 100 cycles. Residues can go on building up for thousands, so even a growth that isn't marked as still changing may later fall, or stop. By-products never return, one with a metal, Si or B but no C or H leaves no faster than its vapour pressure in that functional allows (where it isn't also a reactant, and the calculated solids and 100 Pa of O2 can make it up; RPBE's is often many powers of ten above the others', and can give false etching), and the face keeps its structure. In a cycle, residues stay on top and block the face, and a solid that their chemical potentials favour is only noted. The precursor was also run by itself, on the steps that all its cycles on this face share, and once more with its metal's carbides, nitrides, oxides and phosphides free to grow and one atomic layer of the film within reach. Any carbon of its own can also become graphite, with no barrier, in a third such run, and in no other. In those three its own O, and its N except on a nitride, are crowded as its other fragments are. No other solid has a surface of its own, so the model can miss the growth of an oxide that ends a real window. The cycles ended sooner only where they repeated exactly, or were very slow to integrate. Any others are marked as still changing if their deposit varied by over 5% plus 0.005 atoms a nm² in the last 30, unless they swing. A swing's mean can depend on the time steps. The metal and each calculated compound of the film's two elements can grow, with no barrier to nucleation or to mixing, though a bare metal atom reaches a compound only through its pure solid, and one atomic layer of the earlier film can react in each cycle, or in the whole of a reactant's run by itself. Many windows rest on that depth. Si or B that nothing takes up stays adsorbed, so its dose limits itself by assumption. Bare foreign adatoms that are under 1e-20 a site name no solid, unless the face also holds islands of them, or bare carbon chains.", "crowding": "A fragment's binding weakens as in DFT's layers of it, or of one with the same two or more atoms other than H, and steeply beyond the densest, which a small cell can make too sharp for a large ligand. Any other, and NH3, is raised by the layer's spreading pressure times its van der Waals footprint, and if it's volatile by at most its binding. Any attraction in DFT's layers is left out, unless single atoms gather into islands. A gas with a calculated vapour pressure counts as volatile above 1e-4 Pa, a sharp switch that can itself start or stop the growth. Only this cycle's own layers lend their curves, so another cycle on this face may crowd the same fragment differently. A molecule that may lie on top of the layer takes almost no room, so one that evaporates slowly can pile up past a layer. A metal complex's saddle is raised as its reactants are, and any other by the mean of its two sides. There are no hydrogen bonds between unlike species, so NH3 and H2O are hindered too much. In 5678 of our rev-vdW-DF2 calculations of a fragment or a saddle in a layer of another, made after this rule was chosen, the mean rise was 0.52 eV, and 0.80 eV by this rule, whose mean error was 0.50 eV (77% of the rises' mean size). 40% of those layers were of O, CO, Cl or F, and 75% on pure metals. A full layer can jam, since a step's products need their whole size in it, which can give a false lack of growth. Growth can be very sensitive to those sizes: making one residue 7% smaller cut one cycle's a hundredfold, and giving fragments that differ only in H their own sizes, in place of one, moved some onsets by over 200 K, in several functionals alike. The model also assumes that H crowds only H, that bare metal atoms crowd only each other, that a co-reactant's own O, N, halogen, Si, B, Al or Zn species crowd only each other (but for O beside a halide or oxide precursor), and that all the rest crowd each other. In DFT's layers those groups do crowd each other. The assumption stands in for a real layer's defects and for reactions on top of it, so the groups' amounts can add up to more than a real face holds. One further run has a single group. Where a layer was calculated in two cells, and its lone fragment binds more strongly in the wider one than in the narrower, that gain is left out, as is any smaller repulsion."}, "checks_against_measurements": ["This model missed our pass mark against published processes (70% of each outcome right, and temperatures within 50 K, better than guessing their median and 75% in order). So did an earlier version, whose cases guided its changes. It ran at its own doses, on flat faces, and is fitted to no case, but wasn't built blind to any. Growth counted, self-limited or not, at any temperature that the paper tried, unless one foreign solid stayed favoured. The figures are rev-vdW-DF2's. Its new cases are too few for a pass. Of 6 processes that grew the metal, it grew it in 3, but all of those are just old cases with one more dose. In 6 that grew an oxide or a nitride, it grew no metal, but nothing else either. For 7 precursors, its temperatures of decomposition were a mean 219 K from the published ones (42% of the absolute temperature; +162 K with its sign), or 120 K (23%; +40 K) if their carbon can become graphite, against 85 K for guessing their median. Many of the published ones are only upper bounds, and one is disputed. On the old cases, which are no test of the changes, it grew the metal in 19 of the 24 that did (RPBE in 4, and rev-vdW-DF2 in 2 if every adsorbate crowds every other), and wrongly in 3 of the 11 that didn't. It was off by 78 K (16%; +58 K) in 18 lowest reported temperatures of growth, against 47 K for guessing, and by 267 K (50%; +255 K) in 8 of decomposition, or 126 K (24%; +37 K) with graphite, against 86 K. Temperatures outside 50 to 650 °C count as those ends, and without graphite 9 of the 15 precursors didn't decompose below 650 °C. Most of the processes that grew the metal burn the ligands of Ru, Rh or Ir, and none confirms the model's growth from a chloride, or of a silicide or an aluminide.", "Against the tabulated enthalpies of 26 whole reactions of 12 precursors (halides, carbonyls and RuO₄), for each molecule of precursor, the mean absolute error was 1.57 eV (47% of the mean size) in rev-vdW-DF2, 1.59 (47%) in r²SCAN+rVV10, 1.94 (57%) in optB88-vdW and 1.76 (52%) in RPBE. Every one was too far uphill in every method, so the methods' spread doesn't show this error. VASP repeated three of them in all but RPBE, and was a further 0.05 to 0.36 eV uphill (2% to 13% of the error). In rev-vdW-DF2, 93 differences between them of over 0.3 eV (5.1 on average) were 15% off, and 95% had the right sign. So rev-vdW-DF2 missed our pass mark (0.5 eV and 15%). For 3 that burn two precursors' ligands, the mean absolute error was 5.53 eV (8.9% of the mean size) in rev-vdW-DF2, 4.46 (7.1%) in r²SCAN+rVV10, 5.67 (9.1%) in optB88-vdW and 4.88 (7.8%) in RPBE. So rev-vdW-DF2 missed our pass mark (the same).", "Against 15 barriers of small molecules on Ru, Rh, Ir and NiAl, derived from measurements (three are those of functionals that match molecular beams, one of them RPBE), the mean absolute error was 0.41 eV (46% of the mean size) in rev-vdW-DF2, 0.50 (55%) in r²SCAN+rVV10, 0.35 (39%) in optB88-vdW and 0.16 (18%) in RPBE. On average rev-vdW-DF2 put the 7 from the gas 0.56 eV (77%) too low, the 5 splittings on the surface 0.29 eV (31%) too low and the 3 recombinations 0.28 eV (22%) too high. In rev-vdW-DF2, 29 differences between them of over 0.2 eV (0.87 on average) were 58% off, and 86% had the right sign. So rev-vdW-DF2 missed our pass mark (0.2 eV and 25%, with differences under 50% off and 85% right in sign). RPBE met it. Trends between faces are barely tested. No measured case had a halogen, a precursor or a large ligand, or was on Mo or a silicide.", "Against 9 binding energies of H, O and small molecules on Ru, Rh and Ir, derived from measurements, the mean absolute error was 0.33 eV (29% of the mean size) in rev-vdW-DF2, 0.49 (43%) in r²SCAN+rVV10, 0.33 (29%) in optB88-vdW and 0.29 (25%) in RPBE. In rev-vdW-DF2, all of them were too strong. RPBE's error is mostly that of NH₃ and two alkanes, which it binds too weakly or not at all. In rev-vdW-DF2, 7 differences between them of over 0.2 eV (0.61 on average) were 25% off, and 100% had the right sign. So rev-vdW-DF2 missed our pass mark (0.2 eV and 25%, with differences under 50% off and 85% right in sign). Trends between faces are barely tested. No measured case had a halogen, a precursor or a large ligand, or was on Mo or a compound."], "this_network": {"fragments": 62, "steps": {"with a saddle": 88, "with an estimated top": 2}, "layers": 15}, "how_steps_are_given": "Each functional's list is the reaction energy and the barrier (electronic, in eV), and log10 of the rate constant per second at 200, 300 and 400 °C. All are for the bare face, and count from reactants that lie apart, so crowding changes them. A rate is the constant times each reactant's coverage, and a landing's is for one site at its dose's pressure. The bonds and the prefactor are rev-vdW-DF2's, and the prefactor goes with the electronic barrier at 300 °C. The lists of fastest steps rank only scissions, chosen transfers and desorption, and not additions or most other reverse steps, which may be faster.", "cycle": {"simulation": "rev-vdW-DF2's at 350 °C", "outcome": "self-limited growth, with solid SiO2 favoured", "its last cycle's balance for each Rh atom, to two figures, without traces but with side reactions, which an endless supply of gas can make huge": "Rh(acac)3(g) + 1.3 SiH4(g) → 0.33 Rh3Si4(s) + 2.9 CH3CCH(g) + 2 CH2CO(g) + 0.64 CO2(g) + 0.16 C2H2(g) + 1.3 CO(g) + 3.8 H2(g) + 1.4 H2O(g)", "route": "One closed route along that cycle's net flows, for one unit of Rh3Si4. Others run beside it, so its net reaction needn't be the balance.", "net": {"reaction": "3 Rh(acac)3(g) + 4 SiH4(g) → Rh3Si4(s) + 9 CH3CCH(g) + 63/8 CH2CO(g) + 9/4 CO2(g) + 8 H2(g) + 45/8 H2O(g)", "electronic energy, and free energy at 200, 300 and 400 °C with each gas at 1 bar, in eV": {"rev-vdW-DF2": [22.58, 0.66, -3.41, -7.47], "r²SCAN+rVV10": [24.98, 3.06, -1.01, -5.08], "optB88-vdW": [23.48, 1.56, -2.51, -6.58], "RPBE": [16.58, -5.34, -9.42, -13.48]}, "agreement": "The functionals agree on the sign at 300 °C, where they differ by up to 8.41 eV, or 206% of its mean size.", "by_other_methods": {"about": "Enthalpy at 298 K, partly from measurement. The gases and the solid's free atoms are in each method, in Gaussians, with rev-vdW-DF2's vibrations. The atoms condense by their elements' measured enthalpies of sublimation (CRC Handbook, 2000), and a compound forms from its elements in rev-vdW-DF2. It has no spin–orbit coupling, whose lowering of a heavy atom would put deposition further downhill. No rate or simulation uses it. Against the tabulated enthalpies of 12 reductions of gaseous halides and oxides by H₂, the mean absolute error was 0.46 eV (20% of the mean size) in ωB97M-V, 0.55 (23%) in ωB97M(2) and 0.35 (15%) in CCSD(T). So ωB97M-V missed our pass mark (0.5 eV and 15%). On the 26 reactions by which the slabs' methods were checked, the mean absolute error was 0.72 eV (21% of the mean size) in ωB97M-V, 0.85 (25%) in ωB97M(2) and 0.32 (9.4%) in CCSD(T). On the 3 that burn ligands, the mean absolute error was 1.68 eV (2.7% of the mean size) in ωB97M-V, 1.68 (2.7%) in ωB97M(2) and 0.32 (2.1%) in CCSD(T) (on the 1 that gave a value). No scored case had Rh or Ir.", "enthalpy_at_25_°C_eV": {"ωB97M-V": 17.83, "ωB97M(2)": 18.95}}}, "doses": [{"dose": "Rh(acac)3", "sum": "3 Rh(acac)3(g) + 4 Si* → Rh3Si4(s) + 9 CH3CCH(g) + 63/8 CH2CO(g) + 9/4 CO2(g) + 45/8 H2O(g)", "steps": [{"step": "Rh(acac)3(g) → Rh(acac)3*", "times": "3", "rev-vdW-DF2": [-1.7, 0.0, 3.6, 3.6, 3.5], "r²SCAN+rVV10": [-2.1, 0.0, 3.6, 3.6, 3.5], "optB88-vdW": [-1.85, 0.0, 3.6, 3.6, 3.5], "RPBE": [0.98, 0.98, -15.2, -13.3, -12.0]}, {"step": "Rh(acac)3* → Rh(acac)2* + acac*", "times": "3", "note": "Its top isn't a converged saddle, but is held where a learned potential's was.", "rev-vdW-DF2": [-3.26, 0.61, 7.5, 8.7, 9.5], "r²SCAN+rVV10": [-3.37, 0.57, 7.9, 9.0, 9.8], "optB88-vdW": [-3.25, 0.42, 9.6, 10.4, 10.9], "RPBE": [-2.66, 0.23, 11.6, 12.0, 12.3], "log10_prefactor": 14.1}, {"step": "Rh(acac)2* → Rh(acac)* + acac*", "times": "3", "rev-vdW-DF2": [-0.9, 0.46, 7.6, 8.4, 9.0], "r²SCAN+rVV10": [-0.89, 0.58, 6.3, 7.4, 8.2], "optB88-vdW": [-0.7, 0.43, 7.9, 8.7, 9.3], "RPBE": [-0.27, 0.34, 8.9, 9.5, 10.0], "bonds_at_the_saddle": "Rh–O 3.06 Å", "log10_prefactor": 12.5}, {"step": "Rh(acac)* → Rh* + acac*", "times": "3", "rev-vdW-DF2": [0.78, 1.26, 1.1, 3.3, 4.8], "r²SCAN+rVV10": [0.84, 1.35, 0.0, 2.4, 4.1], "optB88-vdW": [0.85, 1.23, 1.4, 3.5, 5.0], "RPBE": [0.99, 0.99, 1.6, 3.5, 4.9], "bonds_at_the_saddle": "Rh–C 4.51 Å", "log10_prefactor": 14.3}, {"step": "acac* → CH3C(O)CHC(CH2)O* + H*", "times": "9", "rev-vdW-DF2": [-0.22, 0.57, 9.1, 10.0, 10.5], "r²SCAN+rVV10": [-0.25, 0.61, 8.7, 9.6, 10.2], "optB88-vdW": [-0.34, 0.51, 9.7, 10.4, 10.9], "RPBE": [-0.31, 0.51, 9.7, 10.4, 10.9], "bonds_at_the_saddle": "C–H 1.71 Å", "log10_prefactor": 14.9}, {"step": "CH3C(O)CHC(CH2)O* → CH3C(CH)O* + CH2CO*", "times": "9", "rev-vdW-DF2": [0.45, 1.24, -0.1, 2.2, 3.7], "r²SCAN+rVV10": [0.34, 1.3, -0.7, 1.6, 3.3], "optB88-vdW": [0.6, 1.35, -1.3, 1.2, 2.9], "RPBE": [0.26, 1.23, 0.1, 2.3, 3.8], "bonds_at_the_saddle": "C–C 2.13 Å", "log10_prefactor": 13.1}, {"step": "CH3C(CH)O* → CH3C(C)O* + H*", "times": "9", "rev-vdW-DF2": [0.83, 1.4, -0.4, 2.0, 3.7], "r²SCAN+rVV10": [0.82, 1.44, -0.8, 1.7, 3.4], "optB88-vdW": [0.81, 1.46, -1.0, 1.5, 3.3], "RPBE": [0.82, 1.51, -1.5, 1.1, 2.9], "bonds_at_the_saddle": "C–H 1.64 Å", "log10_prefactor": 14.3}, {"step": "CH3C(C)O* → CH3CC* + O*", "times": "9", "rev-vdW-DF2": [0.67, 1.56, -2.3, 0.6, 2.6], "r²SCAN+rVV10": [0.71, 1.67, -3.4, -0.4, 1.8], "optB88-vdW": [0.61, 1.42, -0.8, 1.8, 3.6], "RPBE": [0.74, 1.46, -1.2, 1.5, 3.3], "bonds_at_the_saddle": "C–O 2.23 Å", "log10_prefactor": 14.3}, {"step": "CH2CO* → CO* + CH2*", "times": "9/8", "rev-vdW-DF2": [0.22, 0.93, 4.2, 5.9, 7.1], "r²SCAN+rVV10": [0.35, 1.11, 2.3, 4.4, 5.8], "optB88-vdW": [0.16, 0.85, 5.0, 6.6, 7.7], "RPBE": [0.16, 0.72, 6.4, 7.7, 8.7], "bonds_at_the_saddle": "C–C 1.77 Å", "log10_prefactor": 14.1}, {"step": "CH2CO* → CH2CO(g)", "times": "63/8", "rev-vdW-DF2": [1.69, 1.69, 1.0, 4.0, 6.1], "r²SCAN+rVV10": [1.94, 1.94, -1.6, 1.8, 4.2], "optB88-vdW": [1.63, 1.63, 1.7, 4.6, 6.6], "RPBE": [0.87, 0.87, 9.8, 11.2, 12.3], "log10_prefactor": 18.9}, {"step": "CH2* → CH* + H*", "times": "9/8", "rev-vdW-DF2": [0.77, 1.33, 0.3, 2.5, 4.1], "r²SCAN+rVV10": [0.74, 1.4, -0.5, 1.9, 3.6], "optB88-vdW": [0.81, 1.42, -0.8, 1.7, 3.4], "RPBE": [0.74, 1.43, -0.9, 1.6, 3.3], "bonds_at_the_saddle": "C–H 1.74 Å", "log10_prefactor": 14.2}, {"step": "CH* + O* → HCO*", "times": "9/8", "rev-vdW-DF2": [-0.71, 0.52, 7.2, 8.2, 8.9], "r²SCAN+rVV10": [-0.67, 0.58, 6.6, 7.7, 8.4], "optB88-vdW": [-0.69, 0.48, 7.7, 8.6, 9.2], "RPBE": [-0.7, 0.56, 6.8, 7.9, 8.6], "bonds_at_the_saddle": "C–O 2.31 Å", "log10_prefactor": 12.8}, {"step": "HCO* → CO* + H*", "times": "9/8", "rev-vdW-DF2": [-0.22, 0.78, 6.7, 7.9, 8.8], "r²SCAN+rVV10": [-0.19, 0.89, 5.5, 7.0, 8.0], "optB88-vdW": [-0.27, 0.79, 6.6, 7.9, 8.8], "RPBE": [-0.33, 0.69, 7.7, 8.8, 9.5], "bonds_at_the_saddle": "C–H 1.44 Å", "log10_prefactor": 14.8}, {"step": "CH3CC* + H* → CH3CCH*", "times": "9", "rev-vdW-DF2": [-0.6, 0.58, 7.1, 8.2, 8.9], "r²SCAN+rVV10": [-0.57, 0.63, 6.7, 7.8, 8.6], "optB88-vdW": [-0.63, 0.66, 6.3, 7.5, 8.3], "RPBE": [-0.59, 0.69, 6.0, 7.2, 8.1], "bonds_at_the_saddle": "C–H 1.60 Å", "log10_prefactor": 13.3}, {"step": "CH3CCH* → CH3CCH(g)", "times": "9", "rev-vdW-DF2": [2.09, 2.09, -3.6, 0.1, 2.7], "r²SCAN+rVV10": [2.29, 2.29, -5.8, -1.7, 1.2], "optB88-vdW": [2.06, 2.06, -3.3, 0.4, 2.9], "RPBE": [1.3, 1.3, 4.8, 7.1, 8.6], "log10_prefactor": 18.5}, {"step": "CO* + O* → CO2*", "times": "9/4", "rev-vdW-DF2": [-0.4, 0.24, 10.2, 10.6, 11.0], "r²SCAN+rVV10": [-0.52, 0.18, 10.8, 11.1, 11.4], "optB88-vdW": [-0.31, 0.25, 10.1, 10.6, 10.9], "RPBE": [-0.41, 0.2, 10.6, 11.0, 11.2], "bonds_at_the_saddle": "C–O 2.04 Å", "log10_prefactor": 12.7}, {"step": "CO2* → CO2(g)", "times": "9/4", "rev-vdW-DF2": [0.76, 0.76, 8.4, 9.7, 10.6], "r²SCAN+rVV10": [0.91, 0.91, 6.8, 8.4, 9.5], "optB88-vdW": [0.77, 0.77, 8.3, 9.6, 10.5], "RPBE": [0.08, 0.08, 13.0, 13.1, 13.1], "log10_prefactor": 16.4}, {"step": "H* + O* → OH*", "times": "45/8", "rev-vdW-DF2": [-1.08, 0.44, 9.0, 9.7, 10.2], "r²SCAN+rVV10": [-1.16, 0.5, 8.4, 9.2, 9.8], "optB88-vdW": [-1.0, 0.54, 7.9, 8.8, 9.5], "RPBE": [-1.16, 0.42, 9.2, 9.9, 10.4], "bonds_at_the_saddle": "O–H 1.62 Å", "log10_prefactor": 13.6}, {"step": "OH* + H* → H2O*", "times": "45/8", "rev-vdW-DF2": [0.85, 1.15, 1.0, 3.0, 4.5], "r²SCAN+rVV10": [0.95, 1.26, -0.2, 2.0, 3.6], "optB88-vdW": [0.98, 1.3, -0.6, 1.7, 3.3], "RPBE": [0.91, 1.28, -0.4, 1.9, 3.5], "bonds_at_the_saddle": "O–H 1.26 Å", "log10_prefactor": 13.1}, {"step": "H2O* → H2O(g)", "times": "45/8", "rev-vdW-DF2": [0.65, 0.65, 9.1, 10.1, 10.8], "r²SCAN+rVV10": [0.77, 0.77, 7.9, 9.1, 10.0], "optB88-vdW": [0.63, 0.63, 9.3, 10.3, 11.0], "RPBE": [0.27, 0.27, 13.0, 13.1, 13.1], "log10_prefactor": 15.9}, {"step": "Rh* → Rh(s)", "times": "3", "reaction_energy_eV": {"rev-vdW-DF2": -0.7, "r²SCAN+rVV10": -0.77, "optB88-vdW": -0.65, "RPBE": -0.54}}, {"step": "3/4 Rh(s) + Si* → 1/4 Rh3Si4(s)", "times": "4", "reaction_energy_eV": {"rev-vdW-DF2": -0.84, "r²SCAN+rVV10": -1.01, "optB88-vdW": -0.78, "RPBE": -0.84}}]}, {"dose": "SiH4", "sum": "4 SiH4(g) → 8 H2(g) + 4 Si*", "steps": [{"step": "SiH4(g) → SiH4*", "times": "4", "rev-vdW-DF2": [-0.42, 0.0, 5.2, 5.1, 5.1], "r²SCAN+rVV10": [-0.51, 0.0, 5.2, 5.1, 5.1], "optB88-vdW": [-0.37, 0.0, 5.2, 5.1, 5.1], "RPBE": [0.14, 0.14, 1.1, 1.6, 1.9]}, {"step": "SiH4* → SiH3* + H*", "times": "4", "rev-vdW-DF2": [-1.01, 0.09, 12.1, 12.3, 12.4], "r²SCAN+rVV10": [-1.13, 0.12, 11.8, 12.0, 12.2], "optB88-vdW": [-0.97, 0.05, 12.5, 12.6, 12.7], "RPBE": [-0.95, 0.05, 12.5, 12.6, 12.7], "bonds_at_the_saddle": "Si–H 1.60 Å", "log10_prefactor": 13.1}, {"step": "SiH3* → SiH2* + H*", "times": "4", "rev-vdW-DF2": [-0.09, 0.2, 11.1, 11.4, 11.6], "r²SCAN+rVV10": [-0.11, 0.19, 11.1, 11.4, 11.7], "optB88-vdW": [-0.14, 0.19, 11.1, 11.4, 11.7], "RPBE": [-0.1, 0.2, 11.0, 11.4, 11.6], "bonds_at_the_saddle": "Si–H 1.99 Å", "log10_prefactor": 13.1}, {"step": "SiH2* → SiH* + H*", "times": "4", "rev-vdW-DF2": [0.03, 0.46, 8.1, 8.9, 9.5], "r²SCAN+rVV10": [0.0, 0.49, 7.8, 8.7, 9.3], "optB88-vdW": [0.04, 0.52, 7.4, 8.3, 9.0], "RPBE": [-0.13, 0.36, 9.2, 9.8, 10.2], "bonds_at_the_saddle": "Si–H 1.71 Å", "log10_prefactor": 12.9}, {"step": "SiH* → Si* + H*", "times": "4", "rev-vdW-DF2": [-0.23, 0.35, 9.7, 10.3, 10.7], "r²SCAN+rVV10": [-0.21, 0.38, 9.4, 10.1, 10.5], "optB88-vdW": [-0.28, 0.38, 9.4, 10.1, 10.5], "RPBE": [-0.21, 0.4, 9.1, 9.8, 10.3], "bonds_at_the_saddle": "Si–H 1.58 Å", "log10_prefactor": 13.4}, {"step": "2 H* → H2*", "times": "8", "note": "Its top is the highest of several saddles.", "rev-vdW-DF2": [0.52, 0.73, 6.4, 7.7, 8.5], "r²SCAN+rVV10": [0.69, 0.84, 5.3, 6.7, 7.7], "optB88-vdW": [0.55, 0.88, 4.9, 6.4, 7.5], "RPBE": [0.46, 0.84, 5.3, 6.7, 7.7], "bonds_at_the_saddle": "H–H 1.30 Å", "log10_prefactor": 14.1}, {"step": "H2* → H2(g)", "times": "8", "rev-vdW-DF2": [0.05, 0.05, 11.7, 11.7, 11.6], "r²SCAN+rVV10": [0.05, 0.05, 11.7, 11.7, 11.6], "optB88-vdW": [0.07, 0.07, 11.6, 11.5, 11.5], "RPBE": [-0.01, 0.0, 12.4, 12.3, 12.1], "log10_prefactor": 12.2}]}]}, "competing_reactions": {"fastest_steps_of_each_reactant_and_ligand": {"Rh(acac)3*": [{"step": "Rh(acac)3* → Rh(acac)2* + acac*", "values": "as above"}, {"step": "Rh(acac)3* → Rh(acac)3(g)", "rev-vdW-DF2": [1.7, 1.7, 3.3, 6.4, 8.6], "r²SCAN+rVV10": [2.1, 2.1, -1.0, 2.8, 5.5], "optB88-vdW": [1.85, 1.85, 1.7, 5.1, 7.5], "RPBE": [-0.98, 0.0, 13.0, 13.1, 13.1], "log10_prefactor": 21.4}, {"step": "Rh(acac)3* → Rh(CH3C(O)CHC(CH2)O)(acac)2* + H*", "rev-vdW-DF2": [-2.0, 0.82, 5.1, 6.4, 7.3], "r²SCAN+rVV10": [-2.13, 0.82, 5.1, 6.4, 7.3], "optB88-vdW": [-2.23, 0.86, 4.7, 6.1, 7.0], "RPBE": [-1.53, 1.0, 3.2, 4.8, 5.9], "bonds_at_the_saddle": "C–H 1.78 Å", "log10_prefactor": 13.6}], "SiH4*": [{"step": "SiH4* → SiH3* + H*", "values": "as above"}, {"step": "SiH4* → SiH4(g)", "rev-vdW-DF2": [0.42, 0.42, 11.1, 11.7, 12.1], "r²SCAN+rVV10": [0.51, 0.51, 10.1, 10.9, 11.5], "optB88-vdW": [0.37, 0.37, 11.6, 12.2, 12.5], "RPBE": [-0.14, 0.0, 13.0, 13.1, 13.1], "log10_prefactor": 15.4}], "acac*": [{"step": "acac* → CH3C(O)CHC(CH2)O* + H*", "values": "as above"}]}, "the_precursor_alone": {"about": "One dose and purge of the precursor on the clean face at 400 °C, in rev-vdW-DF2's simulation.", "gases_given_off_less_taken_up_per_nm2": {"CH3CCH(g)": 10, "CH2CO(g)": 6.8, "H2(g)": 5.5, "CO(g)": 4.8, "Rh(acac)3(g)": -3.5, "H2O(g)": 1.9, "CO2(g)": 0.94}, "left_on_each_nm2": {"O*": 4.0, "OH*": 1.5, "CH3C(C)O*": 0.23, "CH3C(CH)O*": 0.067}, "one_of_its_routes": "3/2 RhSi(s) + Rh(acac)3(g) → 1/2 Rh5Si3(s) + 3 CH3CCH(g) + 3 CH2CO(g) + 3/2 H2(g) + 3 O*", "steps": [{"step": "Rh(acac)3(g) → Rh(acac)3*", "values": "as above"}, {"step": "Rh(acac)3* → Rh(acac)2* + acac*", "values": "as above"}, {"step": "Rh(acac)2* → Rh(acac)* + acac*", "values": "as above"}, {"step": "Rh(acac)* → Rh* + acac*", "values": "as above"}, {"step": "acac* → CH3C(O)CHC(CH2)O* + H*", "times": "3", "values": "as above"}, {"step": "CH3C(O)CHC(CH2)O* → CH3C(CH)O* + CH2CO*", "times": "3", "values": "as above"}, {"step": "CH3C(CH)O* → CH3C(C)O* + H*", "times": "3", "values": "as above"}, {"step": "CH3C(C)O* → CH3CC* + O*", "times": "3", "values": "as above"}, {"step": "CH3CC* + H* → CH3CCH*", "times": "3", "values": "as above"}, {"step": "CH3CCH* → CH3CCH(g)", "times": "3", "values": "as above"}, {"step": "CH2CO* → CH2CO(g)", "times": "3", "values": "as above"}, {"step": "2 H* → H2*", "times": "3/2", "values": "as above"}, {"step": "H2* → H2(g)", "times": "3/2", "values": "as above"}, {"step": "Rh* → Rh(s)", "values": "as above"}, {"step": "5/2 RhSi(s) → 1/2 Rh5Si3(s) + Si*", "times": "3/5", "reaction_energy_eV": {"rev-vdW-DF2": 0.69, "r²SCAN+rVV10": 0.85, "optB88-vdW": 0.67, "RPBE": 0.67}}, {"step": "3/4 Rh(s) + Si* → 1/4 Rh3Si4(s)", "times": "4/3", "values": "as above"}, {"step": "5/11 Rh3Si4(s) → 3/11 Rh5Si3(s) + Si*", "times": "11/15", "reaction_energy_eV": {"rev-vdW-DF2": 0.23, "r²SCAN+rVV10": 0.37, "optB88-vdW": 0.22, "RPBE": 0.23}}]}, "by_thermodynamics": {"about": "Each reactant's most favourable overall reaction by itself or with the film, whatever its rate, among the calculated solids and this network's gases, by rev-vdW-DF2's free energy at 300 °C.", "Rh(acac)3": {"reaction": "9 RhSi(s) + Rh(acac)3(g) → 2 Rh5Si3(s) + 3 SiO2(s) + 39/4 C(s) + 21/4 CH4(g)", "electronic energy, and free energy at 200, 300 and 400 °C with each gas at 1 bar, in eV": {"rev-vdW-DF2": [-16.01, -18.42, -18.85, -19.25], "r²SCAN+rVV10": [-17.09, -19.49, -19.93, -20.33], "optB88-vdW": [-16.74, -19.14, -19.58, -19.98], "RPBE": [-13.93, -16.34, -16.77, -17.17]}, "agreement": "The functionals agree on the sign at 300 °C, where they differ by up to 3.16 eV, or 17% of its mean size."}, "SiH4": {"reaction": "3 RhSi(s) + SiH4(g) → Rh3Si4(s) + 2 H2(g)", "electronic energy, and free energy at 200, 300 and 400 °C with each gas at 1 bar, in eV": {"rev-vdW-DF2": [-0.26, -0.77, -0.87, -0.97], "r²SCAN+rVV10": [-0.26, -0.77, -0.87, -0.97], "optB88-vdW": [-0.15, -0.66, -0.75, -0.85], "RPBE": [-0.06, -0.58, -0.67, -0.77]}, "agreement": "The functionals agree on the sign at 300 °C, where they differ by up to 0.20 eV, or 25% of its mean size."}}, "decomposition_in_the_gas": {"method": "Single points in Gaussian bases in our DFT code, on PBE0-D3(BJ) structures, for the single steps that a search with the learned potential OrbMol-v2 found likeliest. Saddles have transition-state theory's rates, and bonds that break without one a ceiling, from rejoining at every collision. The rates are for 10 Pa of the vapour in 100 Pa of N2, and are forward ones alone, so less is lost where the products rejoin. Surfaces, chains and routes of several steps aren't counted, and can be far faster. Against 5 measured rates of silanes' and aluminium alkyls' eliminations at high pressure, the rates were off by a mean factor of 18.1 in ωB97M-V, 19.8 in PBE0-D3(BJ) and 86.0 in r²SCAN-D4. As free-energy barriers, in ωB97M-V, 8 differences between them of over 0.2 eV (0.68 on average) were 29% off, and 100% had the right sign. So ωB97M-V missed our pass mark (tenfold, with differences under 50% off and 85% right in sign). No transition metal's rate was checked, nor the slowing at low pressure. These rates aren't in the simulation.", "Rh(acac)3": {"fastest_at_400_°C": "Rh(acac)3 → Rh(acac)2 + acac", "log10 of a ceiling on the calculated channels' forward rate per second at 200, 300 and 400 °C": {"ωB97M-V": [-8.3, -3.0, 0.8], "PBE0-D3(BJ)": [-8.3, -2.9, 0.8], "r²SCAN-D4": [-11.1, -5.8, -1.7], "ωB97M(2)": [-11.8, -5.9, -1.7]}}, "SiH4": {"fastest_at_400_°C": "SiH4 → SiH2 + H2", "doubts": ["This molecule is one of the check's. At 837 °C and high pressure, ωB97M-V's rate for single molecules is 7.4 times too slow."], "log10 of the calculated channels' forward rate per second at 200, 300 and 400 °C": {"ωB97M-V": [-13.9, -9.4, -6.3], "PBE0-D3(BJ)": [-14.8, -10.2, -6.9], "r²SCAN-D4": [-15.2, -10.5, -7.2], "ωB97M(2)": [-14.9, -10.2, -7.0], "CCSD(T)": [-14.4, -9.8, -6.7]}}}}, "simulated_growth": {"about": "Simulated every 25 °C. Growth is the metal's atoms a nm² in the last cycle, and counts from 0.15. It's unlimited, as in chemical vapour deposition, if it's over 30 or if a dose of the precursor by itself still deposits over a quarter as much after 200 to 1,900 s of it, on the shared steps, which lack any traps or routes that this cycle's add. That deposit may then still be changing, by tenfold or more. What one reactant deposits otherwise is named at about that share, and etching is a net loss of the metal. Such rates assume an endless supply of gas. Self-limited growth needn't be saturated, since the cycle may clear the residues that stop a reactant by itself. A window is where growth is self-limited, the metal's share of the deposit is within 9 at.% of the film's, the precursor doesn't go on depositing with its residues, and no foreign solid is named. One is named only if it's favoured at the end of every dose (in unlimited growth, of the precursor's), among the elements and the incomplete set of compounds, nearly all binary, that were calculated. The face also has to hold over one atom a nm² of each of its foreign elements, even if only in whole ligands, so a solid may be favoured within a window too. Of several, the one that gains most for each of its atoms is named, though another may be more stable. Here the precursor by itself gets up to 2,900 s, which end in up to 600 doses of 2 s. Wherever growth passed those tests as self-limited, up to five cycles were also run with the precursor's dose 100 times as long, and likewise with that of any co-reactant with Al or Zn. The precursor's part of a deposit is its metal, and that co-reactant's is all the rest. Unless that part was then under 4.5 atoms a nm², or under 7.5 times the usual growth, whole runs followed with the dose 10 and 100 times as long, and one that swings gives its mean. A rise from one length to the next is steep if each usual dose's length adds over 0.15 atoms a nm², and over a quarter of the usual growth. Growth doesn't count as self-limited where that part passes 45 atoms a nm² (80 for the precursor on a metal, with a co-reactant of Si or B, or with one of Al or Zn where the precursor alone deposits under 0.15) with or after a steep rise, even if it then levels off. Where the hundredfold dose gave under 45, but over 13.5 and over 22.5 times the usual growth, a dose 1,000 times as long was run too, which counts only if its own rise is steep. All those runs start from the clean face, which a longer dose can poison sooner, so a rise can be missed. The amounts are given up to 400 °C, and not for the further runs. All four functionals put every checked deposition from a halide, a carbonyl or RuO4 too far uphill, by about half of its enthalpy's mean size, so a lack of growth, or etching, may be false even where they agree.", "doubt": "Any metal from the precursor by itself grows at this compound face's rates, though it would soon cover the face, so such growth may be false. The precursor's carbon has no sink in the model's main runs, so any that stays shuts the face, and limits the growth by assumption. A lack of deposition by the precursor alone, or a window's upper end, is therefore no sign that it's stable. In the other limit, if its carbon can also become graphite with no barrier, which may be too easy, the precursor alone first goes on depositing at 375 °C in rev-vdW-DF2. Only bare C atoms and chains become graphite, so any other fragments can jam the face, and delay that by over 100 K. Growth counts as self-limited at 475 to 500 °C in rev-vdW-DF2, though it's unlimited at a lower temperature. Only thresholds tell the two apart, so it may still rise in step with the dose.", "rev-vdW-DF2": {"outcomes": {"50 °C": "no growth of RhSi", "75 to 200 °C": "no growth of RhSi, with solid C favoured", "225 to 300 °C": "no growth of RhSi, with solid SiO2 favoured", "325 to 375 °C": "self-limited growth, with solid SiO2 favoured", "400 to 450 °C": "unlimited growth, with solid SiO2 favoured", "475 to 500 °C": "self-limited growth, with solid SiO2 favoured; a dose converts or removes nearly all of the main solid within reach, so the amounts may depend on that assumed depth", "525 to 575 °C": "unlimited growth, with solid SiO2 favoured; a dose converts or removes nearly all of the main solid within reach, so the amounts may depend on that assumed depth", "600 to 650 °C": "unlimited growth, with solid SiO2 favoured"}, "°C": [100, 150, 200, 250, 300, 350, 400], "Rh in a cycle": [0, 0, 0, 0, 0.1, 1.1, 2.8], "Si in a cycle": [0, 0, 0, 0, 0.13, 1.4, 3.7], "Rh from the precursor alone, with no sink for its carbon": [0, 0, 0, 0, 0, 0, 1.6], "Rh from the precursor alone, if its residues can form solids, and its carbon graphite, with no barrier": [0, 0, 0, 0, 0, 0, 1.8], "C left in broken ligands by its first dose": [8.4, 12, 12, 13, 14, 7.7, 0.96], "at_300_°C_where_the_cycles_give_no_growth": {"left_on_each_nm2": {"Si*": 15, "CH3C(CH)O*": 2.5, "OH*": 1.9, "O*": 0.63}, "most_limiting_step": "CH2CO* → CO* + CH2*, in the dose and purge of Rh(acac)3. Its barrier on the bare face is 0.93 eV. Made ten times faster both ways, it raises the growth a few cycles later from 0.1 to 0.32, the most of 26 tried that pile up no residue. Over the last 20 of 200 more cycles the mean growth is 0.32 with that haste, and 0.1 without."}}, "r²SCAN+rVV10": {"outcomes": {"50 to 75 °C": "no growth of RhSi", "100 to 200 °C": "no growth of RhSi, with solid C favoured", "225 to 375 °C": "no growth of RhSi, with solid SiO2 favoured", "400 to 650 °C": "self-limited growth, with solid SiO2 favoured"}, "°C": [100, 150, 200, 250, 300, 350, 400], "Rh in a cycle": [0, 0, 0, 0, 0, 0.027, 0.48], "Si in a cycle": [0, 0, 0, 0, 0, 0.036, 0.64], "Rh from the precursor alone, with no sink for its carbon": [0, 0, 0, 0, 0, 0, 0], "Rh from the precursor alone, if its residues can form solids, and its carbon graphite, with no barrier": [0, 0, 0, 0, 0, 0, 0], "earlier_cycles_that_did_grow_where_the_last_doesn't,_if_ten_or_more": {"375 °C": 11}, "C left in broken ligands by its first dose": [8.5, 9.0, 12, 14, 15, 14, 8.5], "at_375_°C_where_the_cycles_give_no_growth": {"left_on_each_nm2": {"Si*": 15, "O*": 3.8, "OH*": 1.3, "CH3C(C)O*": 0.97}, "most_limiting_step": "CH2CO* → CO* + CH2*, in the dose and purge of Rh(acac)3. Its barrier on the bare face is 1.11 eV. Made ten times faster both ways, it raises the growth a few cycles later from 0.11 to 0.73, the most of 28 tried that pile up no residue. Over the last 20 of 200 more cycles the mean growth is 0.73 with that haste, and 0.11 without."}}, "optB88-vdW": {"outcomes": {"50 to 75 °C": "no growth of RhSi", "100 to 125 °C": "no growth of RhSi, with solid SiC favoured", "150 to 225 °C": "no growth of RhSi, with solid C favoured", "250 to 575 °C": "no growth of RhSi, with solid SiO2 favoured", "600 to 650 °C": "self-limited growth, with solid SiO2 favoured"}, "°C": [100, 150, 200, 250, 300, 350, 400], "Rh in a cycle": [0, 0, 0, 0.0065, 0.0063, 0, 0], "Si in a cycle": [0, 0, 0, 0.0087, 0.0084, 0.0064, 0], "Rh from the precursor alone, with no sink for its carbon": [0, 0, 0, 0, 0, 0, 0], "Rh from the precursor alone, if its residues can form solids, and its carbon graphite, with no barrier": [0, 0, 0, 0, 0, 0, 0], "still_changing_in_the_last_cycle": "250, 325 to 375 and 500 to 525 °C", "C left in broken ligands by its first dose": [8.7, 13, 13, 12, 8.5, 0.94, 0], "at_400_°C_where_the_cycles_give_no_growth": {"left_on_each_nm2": {"Si*": 17, "O*": 8.8, "OH*": 0.055}, "most_limiting_step": "None was confirmed. Making SiH4* → SiH3* + H* ten times faster both ways raises the growth a few cycles later from 0.0033 to 0.015, the most of 24 tried that pile up no residue, but that gain fades. Over the last 20 of 200 more cycles the mean growth is 0.0001 with that haste, and 0.00052 without. No other step was followed so long."}}, "RPBE": {"outcomes": {"50 to 650 °C": "no growth of RhSi"}, "°C": [100, 150, 200, 250, 300, 350, 400], "Rh in a cycle": [0, 0, 0, 0, 0, 0, 0], "Si in a cycle": [0, 0, 0, 0, 0, 0, 0], "Rh from the precursor alone, with no sink for its carbon": [0, 0, 0, 0, 0, 0, 0], "Rh from the precursor alone, if its residues can form solids, and its carbon graphite, with no barrier": [0, 0, 0, 0, 0, 0, 0], "still_changing_in_the_last_cycle": "50 °C", "C left in broken ligands by its first dose": [0, 0, 0, 0, 0, 0, 0], "at_400_°C_where_the_cycles_give_no_growth": {"left_on_each_nm2": {"Si*": 15}}}, "rev-vdW-DF2, if every adsorbate crowds every other": {"50 to 100 °C": "no growth of RhSi", "125 to 150 °C": "no growth of RhSi, with solid C favoured", "175 to 350 °C": "no growth of RhSi, with solid SiO2 favoured", "375 °C": "no growth of RhSi, with solid SiC favoured", "400 to 650 °C": "no growth of RhSi"}}, "one_simulated_cycle": {"about": "Cycle 100 of rev-vdW-DF2's simulation at 350 °C, on each nm². Only the largest amounts are given.", "doses": [{"dose": "Rh(acac)3", "gases_given_off_less_taken_up": {"H2(g)": 2.2, "CH2CO(g)": 2.1, "CH3CCH(g)": 2.0, "CO(g)": 1.4, "Rh(acac)3(g)": -1.1, "H2O(g)": 0.74, "CO2(g)": 0.6}, "left_after_its_purge": {"Si*": 14, "OH*": 1.9, "O*": 1.7, "CH3C(CH)O*": 1.1, "CH3C(C)O*": 0.81}, "change_in_solids": {"Rh3Si4(s)": 0.33, "RhSi(s)": 0.06}}, {"dose": "SiH4", "gases_given_off_less_taken_up": {"H2(g)": 1.9, "SiH4(g)": -1.4, "CH3CCH(g)": 1.1, "H2O(g)": 0.68, "C2H2(g)": 0.085, "CO2(g)": 0.072, "CO(g)": 0.025}, "left_after_its_purge": {"Si*": 15, "OH*": 2.2, "O*": 1.7, "CH3C(CH)O*": 0.44, "CH3C(C)O*": 0.37}, "change_in_solids": {"RhSi(s)": -0.059}}]}, "simulated_window_up_to_400_°C": {"rev-vdW-DF2": "none", "r²SCAN+rVV10": "none", "optB88-vdW": "none", "RPBE": "none", "agreement": "No functional has one.", "rev-vdW-DF2, if every adsorbate crowds every other": "none", "self-limited growth, without the window's other conditions": {"rev-vdW-DF2": "325 to 375 °C", "r²SCAN+rVV10": "400 °C", "optB88-vdW": "none", "RPBE": "none"}}}